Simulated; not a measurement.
{"formula": "Mn2F7", "space_group": "P-1", "property": "orbital make-up of the electronic states", "method": {"name": "r²SCAN+U+rVV10 (U = 1.7 eV on Mn), with Löwdin's projections of the states", "program": "our DFT code", "known_error": "In our tests on eleven compounds of Cr to Ni, VASP's U, which acts on other orbitals than our DFT code's, gave the d states 1 to 9 points more of the valence edge, in one made the lowest empty state another band's, and moved the d states' centre up by up to 0.4 eV and the anion's p down by up to 0.6 in the five where those were compared, while another choice of orbitals often changes a share by 10 to 60% of itself."}, "notes": ["Our DFT code projects the states on free atoms' orbitals, made orthogonal by Löwdin's method, and our own script averages over energy, so counts and shares are approximate.", "A shell's centre is the mean energy of the middle 80% of its filled states, over all its element's atoms, and its marks are the means around their 10% and 90% points. Its count includes its share of the bonds, so a formally empty shell has one too.", "What a shell has below the lowest energy that is counted, as in the 2s bands of N, O and F, is left out, so its count can be short.", "Energies are from the valence-band top, and states are counted down to −12 eV. A shell may have gaps between its marks, so its centre is a mean and needn't be a level. Weight in a distant band can pull a mark far out, and the centre too.", "The U lowers the filled states of the shell that it acts on and raises the empty ones, so these figures depend on its size.", "The shares of the highest filled and the lowest empty state are means over any states that are degenerate with them. Those within 0.3 eV can differ, since a flatter band nearby can outweigh that state.", "The rest of the states lies in shells that aren't named, such as most elements' outer s, or in no orbital, as between the atoms. Most metals' empty p shells aren't projected on, so their neighbours' counts and shares take in part of that weight.", "The remaining notes are on the crystal's structure and ground state.", "In our tests on five chlorides and bromides, the gap in r²SCAN with a U was up to 1.5 eV too narrow. We have tested no fluoride, whose gap may be several eV too narrow.", "r²SCAN+U+rVV10 can choose the wrong magnetic order, or give one to a crystal that really has none."], "caution": "The crystal's structure or ground state is in some doubt; see the notes after the results.", "values": {"filled_shells": {"Mn 3d": {"electrons_per_atom": 4.7, "centre_eV": -3.31, "lower_mark_eV": -5.6, "upper_mark_eV": -0.4}, "F 2p": {"electrons_per_atom": 5.5, "centre_eV": -2.9, "lower_mark_eV": -5.2, "upper_mark_eV": -0.9}}, "shares_within_0.3_eV_of_the_valence_band_top_percent": {"Mn 3d": 54, "F 2p": 44, "the rest": 2}, "shares_within_0.3_eV_of_the_conduction_band_bottom_percent": {"Mn 3d": 62, "F 2p": 34, "the rest": 4}, "shares_of_the_highest_filled_state_percent": {"Mn 3d": 53, "F 2p": 45, "the rest": 2}, "shares_of_the_lowest_empty_state_percent": {"Mn 3d": 64, "F 2p": 32, "the rest": 5}}, "structure": {"cell": {"a": 5.223, "b": 5.883, "c": 8.281, "alpha": 72.75, "beta": 77.24, "gamma": 85.51}, "sites": [["Mn", "2i", 0.2146, 0.4551, 0.3239], ["Mn", "2i", 0.2796, 0.2954, 0.8119], ["F", "2i", 0.0521, 0.6041, 0.1165], ["F", "2i", 0.1003, 0.1767, 0.3581], ["F", "2i", 0.1685, 0.4051, 0.59], ["F", "2i", 0.1878, 0.0131, 0.8351], ["F", "2i", 0.3625, 0.2364, 0.0098], ["F", "2i", 0.3721, 0.7524, 0.2949], ["F", "2i", 0.4148, 0.609, 0.7472]], "relaxed_in": "r²SCAN+U+rVV10 (U = 1.7 eV on Mn)", "starting_structure": "a calculated one from the Materials Project"}, "ground_state": {"method": "r²SCAN+U+rVV10", "program": "our DFT code", "energy_above_hull_meV_per_atom": 91, "magnetic_order": "antiferromagnetic"}, "notes_on_the_results": {"notes": ["The remaining notes are on the crystal's structure and ground state.", "Another structure of this formula, one from the Materials Project in space group P2_1, lies 65 meV per atom below the crystal.", "The electrons with a U may settle in several states, and this is the lowest that a search found in this cell."]}, "run_times": {"this_property": ["Our DFT code, r²SCAN+U+rVV10 single point with density of states (36 atoms, 60 k-points, 420-point k-mesh for the density of states, spin-polarised): 4.1 min on 16 vCPUs (AMD EPYC)."]}}